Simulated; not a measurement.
{"formula": "Ba3Ta2VO9", "space_group": "P-3m1", "property": "phonon spectrum", "method": {"name": "harmonic phonons by finite displacements in r²SCAN+U", "program": "The DFT code for the forces and phonopy 4.13 for the interpolation, with our own scripts for the force constants and sums", "known_error": "In our tests of r²SCAN on magnetic insulators, mostly with a U, the highest optical frequency at Γ, without any longitudinal shift, was typically 1% from the measured one and at worst 35% (17 crystals), and the entropy, which lacks the spins' part, up to 22% too low (4)."}, "notes": ["The force constants are from frozen waves at 6 distinct wavevectors, on a superlattice that is at least 11 Å across.", "Its magnetic state has less symmetry than its space group, as has any distortion that comes with it, which can split modes, and where it makes two kinds of one named point, the softer is listed.", "The LO–TO splitting is from Born charges and ε∞ found by perturbation theory with PBEsol+U, on the crystal as relaxed in PBEsol+U, with a U of 2.4 eV on V, so the longitudinal modes and the highest frequency are less sure than the rest.", "The optical frequencies at Γ are without the shift of the longitudinal modes.", "The sums over the modes are given whether or not the crystal survives to each temperature, and leave out anharmonicity, thermal expansion and the spins' part.", "An instability between the calculated wavevectors could be missed, as could a weak one to a uniform strain.", "The Debye temperature is that of a Debye spectrum with the same mean frequency, and can lie far from the usual one, which rests on the sound waves.", "The dispersion's lines are in the reciprocal axes of the conventional cell, and run from Γ up to the wave that doubles the primitive cell. A point with * is interpolated, which is least sure for the lowest branches, and can make a real mode imaginary. At ζ = 0 the longitudinal modes have their shift for that direction. The moments make some equivalent directions unlike. Each line is only one of those, and its indices don't say which.", "The values leave out spin–orbit coupling.", "The remaining notes are on the crystal's structure and ground state.", "In our tests on oxides, the gap in r²SCAN with a U missed measured ones by 0.5 eV on average, and was about as often too wide as too narrow.", "r²SCAN+U can choose the wrong magnetic order, or give one to a crystal that really has none."], "caution": "The crystal's structure or ground state is in some doubt; see the notes after the results.", "values": {"has_imaginary_modes": false, "highest_frequency_cm-1": 796, "optical_frequencies_at_gamma_cm-1": [101, 101, 101, 103, 110, 110, 130, 132, 132, 161, 162, 173, 173, 182, 193, 210, 238, 240, 265, 266, 268, 284, 284, 286, 302, 303, 311, 376, 378, 411, 411, 422, 433, 517, 518, 553, 613, 616, 621, 622, 736, 794], "highest_longitudinal_frequency_at_gamma_cm-1": 796, "frequencies_at_zone_boundary_cm-1": {"A": [63, 64, 78, 78, 99, 116, 119, 119, 124, 129, 136, 136, 140, 144, 144, 153, 154, 171, 238, 240, 247, 266, 269, 270, 277, 304, 306, 306, 310, 364, 366, 411, 414, 414, 424, 439, 516, 517, 615, 616, 619, 622, 669, 731, 796], "M": [82, 82, 85, 93, 94, 97, 97, 102, 122, 135, 144, 153, 158, 163, 167, 182, 213, 228, 239, 240, 246, 252, 265, 302, 303, 303, 325, 347, 354, 360, 362, 375, 383, 432, 440, 450, 509, 512, 545, 612, 623, 625, 704, 753, 776], "L": [86, 90, 90, 93, 96, 99, 100, 103, 128, 132, 140, 154, 163, 168, 179, 185, 211, 214, 219, 253, 256, 260, 269, 299, 303, 310, 313, 323, 330, 353, 369, 383, 389, 429, 447, 449, 509, 519, 534, 616, 620, 627, 697, 754, 775]}, "dispersion_cm-1": {"(ζ, 0, 0)": {"ζ = 0": [0, 0, 0, 101, 101, 101, 103, 110, 110, 130, 132, 142, 161, 162, 173, 173, 182, 193, 210, 240, 265, 266, 269, 279, 284, 285, 286, 302, 311, 376, 378, 402, 411, 412, 422, 433, 518, 552, 553, 613, 616, 622, 677, 736, 794], "ζ = 1/4*": [53, 54, 90, 93, 99, 100, 103, 108, 108, 133, 134, 141, 161, 168, 169, 189, 198, 207, 215, 236, 244, 269, 279, 290, 294, 304, 306, 308, 316, 374, 376, 393, 401, 418, 436, 439, 514, 531, 549, 614, 620, 624, 690, 744, 786], "ζ = 1/2": [82, 83, 85, 93, 94, 97, 97, 102, 122, 135, 144, 153, 159, 163, 167, 181, 213, 228, 238, 241, 247, 253, 264, 301, 303, 308, 327, 346, 354, 360, 361, 376, 382, 432, 440, 450, 509, 512, 545, 614, 625, 625, 703, 754, 774]}, "(ζ, ζ, 0)": {"ζ = 0": [0, 0, 0, 101, 101, 101, 103, 110, 111, 130, 132, 142, 161, 162, 173, 174, 182, 193, 210, 239, 265, 266, 268, 279, 284, 285, 287, 302, 311, 376, 378, 402, 411, 412, 422, 433, 517, 553, 553, 613, 616, 621, 678, 736, 794], "ζ = 1/3*": [83, 87, 87, 89, 94, 95, 100, 106, 107, 142, 142, 144, 174, 176, 176, 186, 208, 210, 240, 243, 244, 276, 281, 282, 307, 340, 340, 344, 345, 348, 362, 362, 366, 442, 443, 446, 501, 529, 530, 615, 618, 630, 708, 764, 765], "ζ = 1/2": [82, 83, 85, 93, 94, 97, 97, 102, 122, 135, 144, 153, 159, 163, 167, 181, 213, 228, 238, 241, 247, 253, 264, 301, 303, 308, 327, 346, 354, 360, 361, 376, 382, 432, 440, 450, 509, 512, 545, 614, 625, 625, 703, 754, 774]}, "(0, 0, ζ)": {"ζ = 0": [0, 0, 0, 101, 101, 102, 103, 110, 110, 132, 132, 149, 161, 162, 173, 173, 182, 193, 210, 238, 240, 265, 266, 273, 284, 284, 286, 302, 303, 376, 378, 405, 411, 411, 422, 435, 517, 518, 613, 616, 621, 622, 649, 736, 796], "ζ = 1/4*": [39, 40, 68, 91, 91, 101, 112, 116, 116, 136, 136, 144, 149, 150, 154, 164, 164, 193, 224, 238, 240, 267, 268, 275, 278, 293, 294, 306, 307, 370, 372, 412, 413, 413, 415, 439, 516, 517, 614, 616, 620, 622, 658, 734, 796], "ζ = 1/2": [63, 64, 78, 78, 99, 116, 119, 119, 124, 129, 136, 136, 140, 144, 144, 153, 154, 171, 238, 240, 247, 266, 269, 270, 277, 304, 306, 306, 310, 364, 366, 411, 414, 414, 424, 439, 516, 517, 615, 616, 619, 622, 669, 731, 796]}}, "density_of_states": {"bin_width_cm-1": 40, "percent_of_modes": [0, 3, 16, 9, 9, 6, 8, 9, 6, 6, 5, 3, 3, 3, 0, 7, 0, 2, 2, 2]}, "mean_frequency_cm-1": 310, "mean_frequency_by_element_cm-1": {"Ba": 110, "Ta": 184, "V": 266, "O": 410}, "debye_temperature_of_the_mean_frequency_K": 595, "widest_gap_cm-1": 51, "branch_groups": [{"branches": 36, "range_cm-1": [0, 450], "kinetic_energy_percent": {"O": 51, "Ba": 25, "Ta": 16}}, {"branches": 6, "range_cm-1": [501, 630], "kinetic_energy_percent": {"O": 98}}, {"branches": 1, "range_cm-1": [649, 708], "kinetic_energy_percent": {"O": 95}}, {"branches": 2, "range_cm-1": [731, 796], "kinetic_energy_percent": {"O": 99}}], "zero_point_energy_meV_per_atom": 57.7, "vibrational_free_energy_meV_per_atom": {"50 K": 57, "100 K": 55, "200 K": 44, "298 K": 24, "600 K": -74, "1000 K": -260}, "vibrational_entropy_J_per_K_mol_atoms": {"50 K": 1.7, "100 K": 6.3, "200 K": 15.5, "298 K": 22.9, "600 K": 38.3, "1000 K": 50.6}, "isochoric_heat_capacity_J_per_K_mol_atoms": {"50 K": 4.0, "100 K": 9.7, "200 K": 16.8, "298 K": 20.2, "600 K": 23.5, "1000 K": 24.4}, "isochoric_specific_heat_at_298_K_J_per_g_K": 0.312, "mean_on_site_force_constant_N_per_m": {"Ba": 111, "Ta": 498, "V": 228, "O": 188}, "rms_displacement_along_one_axis_at_298_K_Å": {"Ba": 0.075, "Ta": 0.052, "V": 0.057, "O": 0.079}, "rms_displacement_along_one_axis_at_0_K_Å": {"Ba": 0.035, "Ta": 0.026, "V": 0.037, "O": 0.057}, "rms_displacement_by_axis_at_298_K_Å": {"Ba": {"c": 0.075, "perpendicular to c": 0.074}, "Ta": {"c": 0.051, "perpendicular to c": 0.052}, "V": {"c": 0.058, "perpendicular to c": 0.057}, "O": {"c": 0.079, "perpendicular to c": 0.079}}}, "structure": {"cell": {"a": 5.782, "c": 7.11}, "sites": [["Ba", "1a", 0, 0, 0], ["Ba", "2d", "1/3", "2/3", 0.3376], ["Ta", "2d", "1/3", "2/3", 0.8248], ["V", "1b", 0, 0, 0.5], ["O", "3e", 0.5, 0, 0], ["O", "6i", 0.1719, 0.8281, 0.6756]], "relaxed_in": "r²SCAN+U (U = 1 eV on V)", "starting_structure": "a calculated one from the Alexandria database"}, "ground_state": {"method": "r²SCAN+U", "program": "dft", "energy_above_hull_meV_per_atom": 0, "magnetic_order": "antiferromagnetic"}, "notes_on_the_results": {"notes": ["The zone's boundary is listed only where a wave doubles the cell. The softest mode there has 53% of its kinetic energy on Ba and 39% on Ta, and moves the atoms mostly perpendicular to c. Ba moves furthest.", "The forces are those of its calculated antiferromagnetic order at 0 K.", "The remaining notes are on the crystal's structure and ground state.", "A non-collinear magnetic order, of which none was calculated, is likely to be lower."]}, "run_times": {"this_property": ["r²SCAN+U single point, 131 runs (spin-polarised): from 24 s (30 atoms, 64 k-points) to 93 s (60 atoms, 32 k-points) on 16 vCPUs (AMD EPYC), summing to 1.9 h.", "PBEsol+U single point (30 atoms, 24 k-points, spin-polarised): 26 s on 4 vCPUs (AMD EPYC).", "PBEsol+U single point (30 atoms, 96 k-points, spin-polarised): 24 s on 16 vCPUs (AMD EPYC).", "PBEsol+U relaxation (30 atoms, 24 k-points, spin-polarised, 6 steps): 21 s on 16 vCPUs (AMD EPYC).", "PBEsol+U single point with band energies, 2 runs (30 atoms, 96 k-points, spin-polarised): 47 s (bands at 73 k-points) and 49 s (bands at 65 k-points) on 16 vCPUs (AMD EPYC).", "PBEsol+U DFPT permittivity and Born charges with their ground state (30 atoms, 72 k-points, further k-points of its own for the field's response, spin-polarised): 2.6 min on 16 vCPUs (AMD EPYC).", "phonopy, phonon spectrum and thermal properties from given force constants (15 atoms): 4 s on 4 vCPUs (AMD EPYC).", "phonopy, phonon density of states from given force constants (15 atoms): 2 s on 4 vCPUs (AMD EPYC).", "phonopy, phonon dispersion from given force constants (15 atoms): 2 s on 4 vCPUs (AMD EPYC).", "Together these used 31 vCPU-hours."]}}